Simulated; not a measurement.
{"formula": "LaSe", "space_group": "Fm-3m", "property": "surface energy and work function", "of": {"face": "(1 1 1)", "termination": "half a plane of Se, with La at 1.75 Å beneath it as cut"}, "method": {"name": "r²SCAN+rVV10 on a slab", "program": "dft", "known_error": "In our r²SCAN tests, work functions were 0.2 eV too low on average and up to 0.7 (37 faces of 16 crystals), and five elements' mean surface energies within 21% of measurement; compounds' are untested."}, "notes": ["The surface stress is rough: in our test on one face of a metal, it went from 0.8 to 1.9 N/m with the mesh and the thickness.", "The cut leaves half of one plane on each side, and a face that ends in a whole plane can have very different values.", "The cut breaks 18.7 La–Se (3.04 Å) bonds per nm², for the two new faces together.", "The slab is bare and stoichiometric. A learned potential (PET-OMat) chose its cut and starting positions, from which r²SCAN+rVV10 relaxed it. A reconstruction may have been missed, and no other thickness was tried."], "structure": {"cell": {"a": 6.08}, "sites": [["La", "4a", 0, 0, 0], ["Se", "4b", 0.5, 0.5, 0.5]], "relaxed_in": "r²SCAN+rVV10", "starting_structure": "a measured one from the Crystallography Open Database", "slab": {"atoms": 16, "thickness_A": 14.0, "surface_cell": {"a": 4.3, "b": 7.45, "gamma": 90.0}}}, "values": {"surface_energy_J_per_m2": 1.27, "work_function_eV": 4.09, "tensile_surface_stress_averaged_over_directions_N_per_m": 0.5, "outer_atoms_move_out_from_slab_middle_A": {"Se": -0.12}}, "ground_state": {"method": "r²SCAN+rVV10", "program": "dft", "energy_above_hull_meV_per_atom": 0, "magnetic_order": "none"}, "notes_on_the_results": {"notes": ["Another cut of this face gives 1.38 J/m², as the mean of its two sides."]}, "run_times": {"this_property": ["The learned potential PET-OMat, first guess at the structure, which DFT may not use (2 atoms): 10 s on 4 vCPUs (AMD EPYC).", "The learned potential PET-OMat, screening and relaxations of candidate slabs, 3 runs (at most 112 atoms): from 25 s (1 face) to 54 s (8 faces) on 16 vCPUs (AMD EPYC), summing to 1.8 min.", "r²SCAN+rVV10 relaxation in a fixed cell, 5 runs (cell with vacuum): from 12 s (10 atoms, 81 k-points, 4 steps) to 48 s (28 atoms, 30 k-points, 5 steps) on 16 vCPUs (AMD EPYC), summing to 2.0 min.", "r²SCAN+rVV10 single point, 7 runs: from 16 s (2 atoms, 3,211 k-points) to 65 s (4 atoms, 1,976 k-points) on 4 vCPUs (AMD EPYC), summing to 4.2 min.", "r²SCAN+rVV10 single point, 3 runs (cell with vacuum): from 18 s (14 atoms, 117 k-points) to 43 s (28 atoms, 63 k-points) on 16 vCPUs (AMD EPYC), summing to 89 s.", "Together these used 1.7 vCPU-hours.", "These runs were for 5 cuts of its faces together."]}}